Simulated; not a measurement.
{"formula": "Mg2TeSe", "space_group": "I-42d", "property": "Pockels effect", "method": {"name": "r²SCAN perturbation theory for χ⁽²⁾, the Raman tensors and the Born charges, and r²SCAN+rVV10 finite displacements for the vibrations at Γ, in a clamped cell at 0 K and at low optical frequency", "program": "The DFT code, with our own scripts for combining those by Veithen, Gonze and Ghosez's formula", "known_error": "In our tests on ten bulk crystals with gaps over 1.5 eV in r²SCAN, a main entry was typically 16% from the measured one and 0.6 to 1.3 times it, but three or four times off against films of AlN and GaN, and other entries were rougher."}, "notes": ["r is in Voigt's notation, with x, y and z along a, b and c. Symmetry gives the entries that aren't listed, and all change sign in the inverted crystal.", "Each largest value is over all polarisations of the light and directions of the field. The field's sense, which isn't given, is the one that makes r positive, and its parts' signs follow that.", "A field E changes the refractive index n by −n³rE/2.", "The values leave out spin–orbit coupling.", "The remaining notes are on the crystal's structure and ground state.", "The gap in r²SCAN+rVV10 is typically 20 to 30% too narrow, by our tests.", "With spin–orbit coupling a gap in r²SCAN+rVV10 is usually too narrow, so it needn't be nearer the real one than the gap without."], "structure": {"cell": {"a": 6.189, "c": 12.314}, "sites": [["Mg", "8d", 0.2773, 0.25, 0.125], ["Te", "4a", 0, 0, 0], ["Se", "4b", 0, 0, 0.5]], "relaxed_in": "r²SCAN+rVV10", "starting_structure": "a calculated one from the Alexandria database"}, "values": {"largest_r_pm_per_V": 0.68, "largest_n3r_pm_per_V": 6.86, "largest_n3r_over_the_permittivity_along_the_field_pm_per_V": 0.97, "of_the_largest_r": {"light_polarised": "at θ = 55° from z and φ = 45° from x", "field": "at θ = 55° from z and φ = 45° from x", "electrons_part_pm_per_V": 1.31, "ions_part_pm_per_V": -0.63, "clamped_permittivity_along_the_field": 7.04, "vibrations_that_give_most": [{"frequency_cm-1": 253, "part_pm_per_V": -0.22, "kinetic_energy": "79% on Mg and 14% on Se"}, {"frequency_cm-1": 245, "part_pm_per_V": -0.13, "kinetic_energy": "87% on Mg and 13% on Te"}, {"frequency_cm-1": 269, "part_pm_per_V": -0.11, "kinetic_energy": "76% on Mg and 24% on Se"}]}, "r_pm_per_V": {"r63": 0.59, "r41": 0.59}, "electrons_parts_pm_per_V": {"r63": 1.14, "r41": 1.13}, "ions_parts_pm_per_V": {"r63": -0.55, "r41": -0.55}, "refractive_indices_for_light_polarised": {"across c": 2.161, "along c": 2.163}}, "ground_state": {"method": "r²SCAN+rVV10", "program": "dft", "energy_above_hull_meV_per_atom": 22, "magnetic_order": "none"}, "notes_on_the_results": {"notes": ["The electrons' response keeps r²SCAN's own gap, which is about 3.1 eV on its k-mesh, though a mesh can miss the band edges. The cell is clamped, as above its acoustic resonances, so the part that a piezoelectric strain adds is left out.", "The product n³r is largest for about the same light and field as r.", "The ratio of n³r to the clamped permittivity along the field is largest for about the same light and field as r.", "The remaining notes are on the crystal's structure and ground state.", "An estimate puts this formula's other structure higher. It rests on a stored DFT result in the DFT code's r²SCAN, shifted by a fit to the scale of the DFT code's r²SCAN+rVV10. Only the shift depends on a structure that a learned potential relaxed."]}, "run_times": {"this_property": ["r²SCAN DFPT Raman tensors and χ⁽²⁾ with their ground state (8 atoms, 4×4×4 k-mesh, 6×6×6 k-mesh for the density and further k-points of its own for the field's response): 82 s on 16 vCPUs (AMD EPYC).", "r²SCAN+rVV10 finite-difference Γ-point phonons with their ground state (8 atoms, 75 k-points): 41 s on 16 vCPUs (Intel Xeon).", "r²SCAN DFPT permittivity and Born charges with their ground state (8 atoms, 75 k-points, further k-points of its own for the field's response): 12 s on 16 vCPUs (AMD EPYC).", "Together these used 36 vCPU-minutes."]}}